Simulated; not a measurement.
{"formula": "YCo6As4", "space_group": "P-6m2", "property": "relaxed structure and formation energy", "method": {"name": "r²SCAN", "program": "dft", "known_error": "On magnetic metals in our tests, it missed measured formation enthalpies by 0.08 eV per atom and volumes by 2% on average. Its competing phases and elements may have used any of our builds. Put on one zero, their energies agreed within 0.13 meV per atom in nine of ten, but about one magnetic run in fifty ended in another state."}, "notes": ["A learned potential took the relaxation's first steps, and DFT finished it. No distortion of lower symmetry was looked for, except any that an order of spins or orbitals brings, so the crystal may be unstable against one.", "The hull is built from a list of measured and predicted phases of these elements, in the same method. Most of those were relaxed by a learned potential and then loosely by DFT, which in a few left the potential's cell as it was.", "In our tests the cohesive energies of 22 transition metals missed by 0.4 eV per atom on average, and a compound carries its elements' errors in proportion.", "The states at the Fermi level are averaged over about 0.1 eV.", "A label such as Co1 counts that element's sites, in the structure's order.", "The formation energy is relative to hcp Y (ferromagnetic in r²SCAN, unlike the real metal; the moments lower that metal by about 40 meV per Y atom), ferromagnetic fcc Co (lower in r²SCAN than its usual form) and black As (not its usual form).", "Our list of phases has no other structure of this formula, so none was compared.", "r²SCAN puts the magnetic metals Cr, Fe and Co too low in energy beside many of their compounds, so one that has been made can seem unstable, most of all where that element is among its competing phases. In our tests, the formation energies of CoSb, Co₂P, Zr₂Co, HfCo₂, FeGe, FeSi and Cr₃Si lay about 0.1 to 0.2 eV per atom above measured ones, but those of Pt's alloys with Cr or Fe (CrPt₃, FePt, FePt₃ and Fe₃Pt) lay about as far below.", "A non-collinear magnetic order, of which none was calculated, may be lower.", "r²SCAN can give a metal moments that are too large, or that the real one lacks, and can choose the wrong order."], "caution": "Some of these results are doubtful; see the notes after them.", "structure": {"cell": {"a": 6.783, "c": 3.681}, "sites": [["Y", "1a", 0, 0, 0], ["Co", "3j", 0.535, 0.465, 0], ["Co", "3k", 0.2042, 0.7958, 0.5], ["As", "1c", "1/3", "2/3", 0], ["As", "3k", 0.8123, 0.1877, 0.5]], "relaxed_in": "r²SCAN", "before_relaxation": {"source": "a calculated one from the Open Quantum Materials Database", "space_group": "P-6m2", "cell": {"a": 6.8, "c": 3.664}, "sites": [["Y", "1a", 0, 0, 0], ["Co", "3j", 0.5354, 0.4646, 0], ["Co", "3k", 0.2033, 0.7967, 0.5], ["As", "1c", "1/3", "2/3", 0], ["As", "3k", 0.8104, 0.1896, 0.5]]}}, "values": {"formation_energy_eV_per_atom": -0.361, "energy_above_hull_meV_per_atom": 82, "cohesive_energy_eV_per_atom": 4.36, "band_gap_eV": 0.0, "states_at_fermi_level_per_eV_per_atom": 0.41, "unenhanced_sommerfeld_coefficient_mJ_per_K2_per_mol_of_atoms": 0.97, "density_g_per_cm3": 8.4, "volume_Å3_per_atom": 13.34, "magnetic_order": "antiferromagnetic", "kind_of_order_is_decided_in_this_method": true, "net_moment_μB_per_formula_unit": 0.0, "dimensions_of_bonding": 3, "is_polar": false, "nearest_neighbours_Å": {"Co–As": 2.31, "Y–As": 2.87}, "neighbours": {"Y": "6 As at 2.87 Å, 6 Co at 3.02 Å and 2 Y at 3.68 Å [YAs₆ trigonal prism; 6 more Co at 3.42 Å]", "Co1": "5 As (1 at 2.37 and 4 at 2.46 Å) and 6 Co (2 at 2.68 and 4 at 2.78 Å)", "Co2": "4 As (2 at 2.31 and 2 at 2.39 Å), 6 Co (2 at 2.63 and 4 at 2.78 Å) and 2 Y at 3.02 Å [CoAs₄ tetrahedron, angles 101 to 112°]", "As1": "9 Co (3 at 2.37 and 6 at 2.39 Å)", "As2": "6 Co (2 at 2.31 and 4 at 2.46 Å) and 2 Y at 2.87 Å"}, "lowest_mixture_of_other_formulas": [{"formula": "CoAs2", "space_group": "P2_1/c", "share_of_atoms": 0.409, "formation_energy_eV_per_atom": -0.277, "structure_is_from": "the Materials Project"}, {"formula": "Co", "share_of_atoms": 0.409}, {"formula": "YAs", "space_group": "Fm-3m", "share_of_atoms": 0.182, "formation_energy_eV_per_atom": -1.816, "structure_is_from": "the Materials Project"}], "energy_above_that_mixture_meV_per_atom": 82}, "notes_on_the_results": {"notes": ["Through its 6 As, Y shares faces with 2 Y, edges with 12 Co, and corners with 12 Co. Through its 5 As, Co1 shares edges with 2 Y and 8 Co, and corners with 4 Y and 12 Co (Co–As–Co 120 to 135°). Through its 4 As, Co2 shares edges with 2 Y and 6 Co, and corners with 14 Co (Co–As–Co 101 to 143°).", "The relaxed crystal is itself among the listed phases, one from OQMD.", "In its magnetic order, a distortion shifts atoms by up to 0.01 Å, which is averaged out in the structure that is given."]}, "run_times": {"relaxation_and_ground_state": ["The learned potential PET-OMat, first guess at the structure, which DFT may not use (11 atoms): 10 s on 4 vCPUs (AMD EPYC).", "r²SCAN single point, 6 runs: from 13 s (11 atoms, 112 k-points, spin-polarised) to 64 s (22 atoms, 180 k-points, spin-polarised, light settings) on 4 vCPUs, summing to 2.7 min.", "r²SCAN single point, 3 runs (spin-polarised): from 18 s (11 atoms, 896 k-points) to 57 s (22 atoms, 180 k-points, light settings) on 16 vCPUs, summing to 2.0 min.", "r²SCAN single point (22 atoms, 448 k-points, spin-polarised): 5 s on one H100 GPU.", "r²SCAN relaxation (11 atoms, 360 k-points, spin-polarised, 6 steps): 1.9 min on 4 vCPUs (AMD EPYC).", "r²SCAN relaxation (22 atoms, 120 k-points, spin-polarised, 6 steps): 2.7 min on 16 vCPUs (Intel Xeon).", "r²SCAN single point, 2 runs (11 atoms, 270 k-points, spin-polarised, light settings): 9.6 to 10 min each on 4 vCPUs (Intel Xeon).", "r²SCAN single point, 2 runs (11 atoms, 270 k-points, spin-polarised, light settings): 24 to 26 s each on one H100 GPU.", "r²SCAN single point, 6 runs (spin-polarised, light settings): from 96 s (11 atoms, 270 k-points) to 12 min (22 atoms, 180 k-points) on 16 vCPUs, summing to 27 min.", "r²SCAN single point, with its SCF unconverged, 4 runs (11 atoms, 270 k-points, spin-polarised, light settings): 6.7 to 19 min each on 4 vCPUs (Intel Xeon), summing to 46 min.", "r²SCAN single point with band energies (22 atoms, 448 k-points, bands at 150 k-points, spin-polarised): 8 s on one H100 GPU.", "Together these used 13 vCPU-hours and 64 s of an H100."]}}